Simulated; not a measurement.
{"formula": "Li3Np2TiS6", "space_group": "C2/m", "property": "effective masses", "method": {"name": "r²SCAN without spin–orbit coupling or phonons, as the bare bands' conductivity masses, averaged over each edge's carriers at 300 K", "program": "The DFT code and BoltzTraP2 26.3.1"}, "notes": ["A carrier's mass is the harmonic mean over directions.", "The distance to the next band is the least at one k-point, among the states within 0.1 eV of the edge.", "The moments are held in their order, which a real crystal may have lost at 300 K. Another order, even of nearly the same energy, can halve or double a heavy mass.", "Values are capped at 50 mₑ. A heavier mass is only rough, and the interpolation's noise can make it far too light.", "In reality an actinide's 5f bands are much changed by spin–orbit coupling and by correlation, which are left out, so the figures for any edge that is made of them are only a rough guide.", "The remaining notes are on the crystal's structure and ground state.", "A partly filled 5f shell has several states in r²SCAN, and a calculation can end in one that is up to 0.1 eV per atom above the lowest, with another gap and another ranking of the magnetic orders.", "The ground state's moments on neptunium are the spins alone, without the orbital moments that spin–orbit coupling brings. The real moments on neptunium, and their order, may be quite different, or they may vanish.", "r²SCAN puts the filled 5f levels of neptunium too high and the empty ones too low, so the real gap may be much wider than r²SCAN's.", "The ground state's two gaps alone don't show whether spin–orbit coupling has inverted the bands.", "With spin–orbit coupling a gap in r²SCAN is usually too narrow, unless the bands are inverted, so it needn't be nearer the real one than the gap without.", "r²SCAN can choose the wrong magnetic order, or give one to a crystal that really has none."], "caution": "Some of these results are doubtful; see the notes after them.", "structure": {"cell": {"a": 6.738, "b": 11.557, "c": 6.52, "beta": 109.13}, "sites": [["Li", "2a", 0, 0, 0], ["Li", "4g", 0, 0.3482, 0], ["Np", "4h", 0, 0.1719, 0.5], ["Ti", "2d", 0, 0.5, 0.5], ["S", "4i", 0.2727, 0, 0.7384], ["S", "8j", 0.2399, 0.3462, 0.7517]], "relaxed_in": "r²SCAN", "starting_structure": "a calculated one from the Alexandria database"}, "values": {"electron_mass_mₑ": 0.61, "electron_masses_by_direction_mₑ": {"at 2° from a": 0.26, "along b": 1.3, "at 2° from the normal to the ab plane": 3.6}, "electron_density_of_states_mass_mₑ": 1.7, "effective_density_of_conduction_states_at_300_K_per_cm3": 5.5e+19, "distance_to_the_next_conduction_band_of_its_spin_eV": 0.19, "hole_mass_mₑ": 3.2, "hole_masses_by_direction_mₑ": {"along a": 1.6, "along b": 3.2, "normal to the ab plane": "over 50"}, "hole_density_of_states_mass_mₑ": 5.5, "effective_density_of_valence_states_at_300_K_per_cm3": 3.2e+20, "distance_to_the_next_valence_band_of_its_spin_eV": 0.0}, "ground_state": {"method": "r²SCAN", "program": "dft", "energy_above_hull_meV_per_atom": 51, "magnetic_order": "antiferromagnetic", "kind_of_order_is_decided_in_this_method": false}, "notes_on_the_results": {"notes": ["Spin–orbit coupling, which is left out, takes much of r²SCAN's gap, so the real masses may be far from these, and even several times lighter.", "Holes: 1.60 mₑ along a, 3.16 along b and 220 normal to the ab plane, with a harmonic mean of 3.17. Their density-of-states mass, with all bands and valleys, is 5.51 mₑ. At the edge's own wavevector, the next band of its spin lies 0.03 eV lower. Among the states within 0.1 eV of the edge, that vertical distance falls to zero.", "The gap of these bands, 0.24 eV, is well under HSE06's, 1.08, so a light band's mass is probably too light.", "The real crystal may be a metal, without these band edges.", "The magnetic cell is twice as large as the crystal's primitive cell. That folds the bands, so the next band can be the same one, brought from another wavevector.", "The remaining notes are on the crystal's structure and ground state.", "The magnetic order is undecided, since the lowest states are too close to rank with confidence.", "The gap depends on the order: in r²SCAN and on the same k-points, another state, with a net moment of 9.0 μB per formula unit, has a gap that is 0.12 eV narrower."], "on_the_method": {"known_error": "We have no test on magnets or on bands as narrow as its holes', whose masses depend strongly on the functional, and whose real carriers often hop as small polarons."}}, "run_times": {"this_property": ["r²SCAN single point with band energies, 6 runs (24 atoms, 96 k-points, spin-polarised): from 77 s (bands at 44 k-points) to 5.0 min (bands at 320 k-points) on 16 vCPUs (Intel Xeon), summing to 20 min.", "BoltzTraP2, band interpolation and Boltzmann transport (24 atoms, 14 bands, 818 irreducible k-points): 30 s on 4 vCPUs (AMD EPYC).", "Together these used 5.3 vCPU-hours."]}}